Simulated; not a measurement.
{"formula": "BeSnAs2", "space_group": "I-42d", "property": "point defect", "of": {"defect": "O on As's site"}, "method": {"name": "HSE06 supercell at one k-point, with the atoms held where r²SCAN left them after a search in PBEsol, and corrected for its size", "program": "VASP 6.6.1, with our DFT code for the band gap and the permittivities, our DFT code for the step to the valence-band top, and pydefect 0.10.1 for the correction", "known_error": "Twenty donors' levels were 0.13 eV from measured ones on average, but the eight deeper than 0.1 eV were 0.3 off and the worst 1.2. Any check of this hybrid's levels against measurement, here or in the notes, used r²SCAN's step from the supercell's highest filled level to the valence-band top. None was repeated with the hybrid's own step, which is used here. That step is calculated in our DFT code, and is taken to be the same in VASP."}, "notes": ["Charges from +1 to −3 were calculated, in a supercell of 48 atoms whose images lie 10.5 Å apart. There, at one mean-value k-point, away from Γ, VASP relaxed 17 defect structures with PBEsol, and then, with r²SCAN, the best at each charge that the defect held. A relaxation stops, often at its first step in the second functional, once it is predicted to gain under 4 meV more in the first or 8 meV in the second, and that gain is counted. One that runs out of steps may have up to 50 meV left. The size correction (after Kumagai and Oba) uses a static permittivity of 13.2 to 13.3 by axis.", "Only the nearest neighbours are listed, so longer bonds may be left out.", "The remaining notes are on the crystal's structure and ground state.", "With spin–orbit coupling a gap in r²SCAN is usually too narrow, so it needn't be nearer the real one than the gap without."], "caution": "Some of these results are doubtful; see the notes after them.", "structure": {"cell": {"a": 5.613, "c": 11.295}, "sites": [["Be", "4a", 0, 0, 0], ["Sn", "4b", 0, 0, 0.5], ["As", "8d", 0.1974, 0.25, 0.125]], "relaxed_in": "r²SCAN", "starting_structure": "a calculated one from the Materials Project"}, "values": {"host_band_gap_eV": 1.33, "stable_charges": [1, 0, -1, -2], "transition_levels": [{"charges": "+1/0", "above_valence_band_eV": 0.05, "below_conduction_band_eV": 1.29}, {"charges": "0/-1", "above_valence_band_eV": 0.12, "below_conduction_band_eV": 1.21}, {"charges": "-1/-2", "above_valence_band_eV": 1.03, "below_conduction_band_eV": 0.31}]}, "ground_state": {"method": "r²SCAN", "program": "our DFT code", "energy_above_hull_meV_per_atom": 0, "magnetic_order": "none"}, "notes_on_the_results": {"notes": ["VASP then ran HSE06 on five of the defect's structures and on the perfect cell, with the atoms held. Those are the states that were stable in r²SCAN or might become so, and the hybrid hasn't tested any other charge. The valence-band top is the perfect cell's highest level, moved by HSE06's own step from its k-point to the true top, and the gap of 1.3 eV is HSE06's by our DFT code. These values leave out spin–orbit coupling, which narrows the ground state's gap by 0.11 eV. The step from the perfect cell's highest filled level to the valence-band top is 0.62 eV, by two HSE06 runs in our DFT code on r²SCAN's structures: the perfect supercell at its one k-point, and the crystal's own cell on a k-mesh. Having only one k-point shifts that level, usually downwards through the exact exchange, and counting the step from it cancels that error.", "As the Fermi level rises through the gap, the defect's charge goes from +1 to 0, then −1, then −2. (+1/0) lies 0.05 eV above the valence-band top and 1.29 eV below the conduction-band bottom. (0/−1) lies 0.12 eV above the valence-band top and 1.21 eV below the conduction-band bottom. (−1/−2) lies 1.03 eV above the valence-band top and 0.31 eV below the conduction-band bottom.", "Counting from the valence-band top, the study from r²SCAN's energies, in the same gap, has (+1/0) at 0.03 eV; (0/−1) at 0.09 eV; (−1/−2) at 0.98 eV.", "At a charge of +1, it has 2 Be at 1.67 Å and 2 Sn at 2.52 to 2.63 Å, where As had 2 Be at 2.28 Å and 2 Sn at 2.62 Å. At a charge of 0, with one unpaired electron and 45% of the atoms' spin on one Sn, it has 2 Be at 1.63 Å and 1 Sn at 2.27 Å, where As had 2 Be at 2.28 Å and 2 Sn at 2.62 Å (of which 1 Sn is now 3.10 Å away), and lies 0.5 Å off the site. At a charge of −1, it has 2 Be at 1.52 Å and 1 Sn at 2.78 Å, where As had 2 Be at 2.28 Å and 2 Sn at 2.62 Å (of which 1 Sn is now 3.00 Å away), and lies 0.7 Å off the site. At a charge of −2, with one unpaired electron and 54% of the atoms' spin on two Sn and one As, it has 2 Be at 1.49 Å, where As had 2 Be at 2.28 Å and 2 Sn at 2.62 Å (of which 2 Sn are now 2.99 to 3.05 Å away), and lies 0.9 Å off the site.", "Not every starting structure settled in the search for a distortion that traps a hole at a charge of −1, so a lower state at a charge of 0 may have been missed.", "The charge 0 is stable by only 0.03 eV, which is within this method's error, so it may not be stable at all. The level (+1/0) lies so near the valence-band top that the charge +1 may not be stable.", "The remaining notes are on the crystal's structure and ground state.", "At its size, the gap in r²SCAN is typically 20 to 40% too narrow, by our tests, and can be under half the real one."]}, "run_times": {"this_property": ["Our DFT code, r²SCAN single point (8 atoms, 75 k-points): 9 s on 4 vCPUs (Intel Xeon Platinum 8375C).", "Our DFT code, HSE06 single point with band energies, 2 runs (8 atoms, 75 k-points, bands at 1 k-point): 29 s each on 16 vCPUs.", "Our DFT code, r²SCAN single point with band energies (8 atoms, 5×5×5 k-mesh, bands at 4 k-points): 6 s on 4 vCPUs (AMD EPYC).", "Our DFT code, r²SCAN DFPT Γ-point phonons, permittivity and Born charges with their ground state (8 atoms, 147 k-points, 8×8×8 k-mesh for the density and further k-points of its own for the field's response): 5.8 min on 4 vCPUs (Intel Xeon Platinum 8375C).", "pydefect, finite-size charge corrections, 22 runs: 1 to 3 s each on 4 vCPUs (AMD EPYC), summing to 47 s.", "Our DFT code, HSE06 single point of the perfect supercell for the step to the valence-band top (48 atoms, 1 k-point): 13 s on 16 vCPUs (Intel Xeon).", "Our DFT code, HSE06 single point with band edges for the step to the valence-band top (8 atoms, 125 k-points): 18 s on 16 vCPUs (Intel Xeon).", "Its runs, timed or not, include those on the perfect crystal, and the semilocal search for the defect's structures."]}}